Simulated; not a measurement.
{"film": "amorphous In–Ga–Zn oxide (In:Ga:Zn = 1:4:1)", "defect": "one added Cl", "series": "Added Cl atoms in amorphous In–Ga–Zn oxide (In:Ga:Zn = 1:4:1), from site to site", "method": "Plane-wave PAW DFT in our DFT code, at the one k-point (¼, ¼, ¼) and at the film's own fixed lattice. r²SCAN found the structures, with the middle of a smooth cutoff at 330 eV in the searches and then at 540 eV. HSE06, DD-PBE0 and HISS are single points at those structures, at 510 eV. DD-PBE0 has 1/ε∞ = 0.294 of exact exchange, by the film's calculated ε∞, and HISS is a double range-separated hybrid. An even number of electrons was relaxed without spin, and then tested for a lower magnetic state in r²SCAN, but not in the hybrids. \"HSE06, relaxed\" is no single point, but has each structure converged again in HSE06. At each charge DFT relaxed starting structures about the site. Where a first round of those gave a form of the wanted sort, with an even number of electrons, a learned potential proposed more. The lowest form of that sort was taken, which needn't be the lowest in the cell. Where hops were searched, it then settled, step by step, into any lower minimum that it reaches with its charge kept, either over less than 0.2 eV or, if that minimum is no hop away, by a way no higher than its lowest hop. The film wasn't annealed about it. Only the ion Cl⁻ was searched, between the film's atoms or in the place of an O that it pushes out. The first starts lay within about 3.5 Å of the chosen O, and were followed wherever they relaxed to. A formation energy has the Fermi level at the same method's conduction edge, counts Cl from ½Cl₂ at rest, and has Kumagai and Oba's correction for a charge's images. The edges are from a 2×2×2 mesh through Γ. Electrons that spread over more than a quarter of the atoms are the band's, and give no value. Atoms' charges and spins, lengths and harmonic wavenumbers are r²SCAN's, the last with all but the defect's own atoms held. A free energy adds the ideal gases, those atoms' modes and an O₂'s spin states, less the chosen O's three modes for each O of the film that those atoms include or replace, and no other change in the film's vibrations or edges. To see whether the glass itself had relaxed, each of r²SCAN's forms was undone and relaxed, which can miss a gain. A form one hop away wasn't, and may include one. It's the end of a hop that was recorded, and others may end lower. In, Ga and Zn count as bonded to O, F or N within 2.65, 2.35 and 2.5 Å, and to Cl within 0.35 more. Two anions are bonded within 2.1 Å, or 2.3 with Cl. A metal's count of O leaves out an added O₂. Its bond to O is broken or made if it passes that length by 0.15 Å on both sides. Coordinates are in Å from the middle of the defect's anions, or from the O that has most of a lone hole, as are a form's distances to the chosen site and to other forms. The film's change leaves out any atom that is added or taken out, with its bonds.", "film's_making": "The film is modelled by 8 cubic, periodic and stoichiometric cells of 174 atoms, with no surface and no hydrogen of their own. A learned potential cooled each from a melt, at 10 K/ps from 1,900 to 700 K, at no pressure. r²SCAN relaxed the cells to zero pressure, though a cube keeps a shear stress of about 1 GPa, and aged them: it put a vacancy (neutral, and +2) or a proton at each O, or a hydride beside each metal atom, relaxed, undid that and relaxed again, and kept any form that was over 0.04 eV lower with no O–O or metal–metal bond. A wider search can still find lower ones. A sputtered or ALD film isn't made so, and its structure may differ.", "known_errors": "At 30 sites of ten such defects in three compositions, r²SCAN's search was repeated with up to twice the starts and other random shakes. Of their 55 forms, 51 kept their energy within 0.05 eV. The other four differed by 0.3 to 0.5 eV (20 to 35% of r²SCAN's mean gap), two each way, so a search can miss a lower form. In cells four times as large, relaxed again in r²SCAN at the lower cutoff and with no new search, 55 formation energies moved by 0.13 eV, and 39 levels by 0.12 (root mean squares; both about 9% of that gap). Those of charged added O, of two holes and of two trapped electrons moved by up to 0.5. At the same structures, 16 r²SCAN levels differed in VASP by 0.04 eV, and 47 formation energies by 0.08 (root mean squares; 3 and 6% of that gap).", "lab_check": "No energy or level of this defect in an amorphous film was compared with a measurement, so those and their trends with composition are unchecked. In crystals, the enthalpies of making ZnCl₂, GaCl₃ and InCl₃ from their metals' oxides and Cl₂, with O₂ given off, were compared with measured ones, at 298 K and with r²SCAN's harmonic modes. HSE06's were 0.06 eV off for each Cl (a root mean square; 25% of these small enthalpies), within our bar of 0.2 eV, r²SCAN's 28%, DD-PBE0's 24% and HISS's 9%. HSE06's changes between metals were off by 12% of the measured changes, within our bar of 50%. None has dispersion, which would lower these open crystals, so errors may cancel there. HSE06's gap of amorphous InGaZnO₄ is 21% under measured ones, and DD-PBE0's and HISS's are 8 to 9% over.", "cell": {"atoms": "In12 Ga48 Zn12 O102", "side_Å": 12.91, "film's_density_g/cm³": 5.53}, "site": "cell 1, site 158, an O that was chosen at random, apart from its cell's others", "cell's_gap_eV": {"r²SCAN": 2.08, "HSE06": 3.2, "DD-PBE0": 4.34, "HISS": 4.18, "HSE06, relaxed": 3.25}, "calculated_static_permittivity_in_the_correction": 11.9, "charges": [{"charge": "−1", "starting_structures": "45", "it_is": "a chloride ion", "its_anions": [{"atom": "Cl", "its_metals_(and_how_many_O_each_has)": "Zn at 2.24 Å (4 O), Zn at 2.50 Å (3 O)", "Bader_charge_e": -0.64}], "from_the_chosen_site_Å": 5.36, "film's_change": {"furthest_move": "O by 2.20 Å", "move_over_0.5_Å": "3 O and 1 Ga", "bonds_broken": "2 Ga–O and 2 Zn–O", "bonds_made": "1 Ga–O and 1 Zn–O"}, "atoms_within_3.5_Å_xyz": "Cl 0.00 0.00 0.00; Zn -1.01 1.12 -1.66; Zn -0.48 -2.12 -1.22; O 1.26 -1.74 -2.09; O -2.28 -1.41 1.48; O 2.67 -0.93 1.23; O -0.11 -0.33 3.08; O -2.95 1.04 -0.58; In 1.16 2.98 -0.28; Ga -3.15 -0.70 0.03; O -0.83 2.97 -0.96; O -2.42 -1.64 -1.43; O 2.82 1.67 -0.17; O 0.59 1.25 -3.02; O 1.62 2.15 2.16; Ga 2.94 0.89 1.60", "its_own_atoms'_wavenumbers_cm⁻¹": [274, 165, 157], "formation_energy_eV": {"r²SCAN": -1.78, "HSE06": -1.73, "DD-PBE0": -2.31, "HISS": -2.44, "HSE06, relaxed": -1.76}, "of_which_the_images'_correction_in_r²SCAN_eV": 0.11, "to_add_for_a_free_energy_eV": {"against": "1 bar of Cl₂", "100 °C": 0.34}}], "notes": ["At charge −1, this is the form into which it settled while its hops were searched, 0.53 eV under the first search's lowest in r²SCAN."], "note_on_the_runs": "A run of rough relaxations has up to four, with the time of all and the steps of the longest.", "run_times": ["rough r²SCAN relaxations of a search, in our DFT code, 14 runs (174 to 175 atoms): 154 to 1,263 s each on 4 vCPUs (AMD EPYC, AMD EPYC 9755, Intel Xeon).", "relaxations with a learned potential, and not DFT (175 atoms): 7 s on one shared H100.", "r²SCAN relaxation and single point, in our DFT code, 2 runs (175 atoms): 212 to 309 s each on 8 vCPUs (AMD EPYC, AMD EPYC 9755).", "single points in HSE06, DD-PBE0, HISS, with the search for lower states, in our DFT code, 2 runs (175 atoms): 41 to 42 s each on one H100.", "HSE06 relaxation and single point, in our DFT code, 2 runs (175 atoms): 23 to 24 s each on one H100.", "r²SCAN force constants by finite differences, in our DFT code, 3 runs (174 to 175 atoms): 216 to 675 s each on 8 vCPUs (AMD EPYC, Intel Xeon, Intel Xeon 6975P-C).", "the molecule Cl₂ in each method, with its modes, in our DFT code (2 atoms): 507 s on 8 vCPUs (Intel Xeon).", "rough r²SCAN relaxations of a search, in our DFT code (174 atoms): 8 s on one H200.", "r²SCAN relaxation and single point, in our DFT code (174 atoms): 13 s on one H100.", "single points in HSE06, DD-PBE0, HISS, with the search for lower states, in our DFT code (174 atoms): 50 s on one H200.", "HSE06 relaxation and single point, in our DFT code (174 atoms): 20 s on one H200.", "single points in r²SCAN, HSE06, DD-PBE0, HISS, with the search for lower states, in our DFT code (174 atoms): 117 s on one H200.", "single points in HSE06, with the search for lower states, in our DFT code (174 atoms): 35 s on one H200."]}